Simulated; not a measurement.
{"formula": "Sr3Ag4Zn2", "space_group": "C2/m", "property": "relaxed structure and formation energy", "method": {"name": "r²SCAN", "program": "dft", "known_error": "On alloys and other crystals with few anions or none in our tests, it missed measured formation enthalpies by 0.05 eV per atom and volumes by 1.5% on average. Its competing phases and elements may have used any of our builds. Put on one zero, their energies agreed within 0.13 meV per atom in nine of ten, but about one magnetic run in fifty ended in another state."}, "notes": ["The hull is built from a list of measured and predicted phases of these elements, in the same method. Most of those were relaxed by a learned potential and then loosely by DFT, which in a few left the potential's cell as it was.", "In our tests the cohesive energies of 22 transition metals missed by 0.4 eV per atom on average, and a compound carries its elements' errors in proportion.", "The states at the Fermi level are averaged over about 0.1 eV.", "A label such as Sr1 counts that element's sites, in the structure's order.", "The formation energy is relative to fcc Sr (ferromagnetic in r²SCAN, unlike the real metal; the moments lower that metal by about 8 meV per Sr atom), fcc Ag and hcp Zn."], "caution": "Some of these results are doubtful; see the notes after them.", "structure": {"cell": {"a": 11.677, "b": 4.634, "c": 9.076, "beta": 106.01}, "sites": [["Sr", "2a", 0, 0, 0], ["Sr", "4i", 0.3361, 0, 0.3305], ["Ag", "4i", 0.0624, 0, 0.3876], ["Ag", "4i", 0.2823, 0, 0.9371], ["Zn", "4i", 0.3863, 0, 0.7161]], "relaxed_in": "r²SCAN", "before_relaxation": {"source": "a calculated one from the Alexandria database", "space_group": "C2/m", "cell": {"a": 11.422, "b": 4.787, "c": 9.139, "beta": 108.88}, "sites": [["Sr", "2a", 0, 0, 0], ["Sr", "4i", 0.3597, 0, 0.3136], ["Ag", "4i", 0.0947, 0, 0.4168], ["Ag", "4i", 0.2784, 0, 0.9309], ["Zn", "4i", 0.3418, 0, 0.6721]]}}, "values": {"formation_energy_eV_per_atom": -0.269, "energy_above_hull_meV_per_atom": 11, "cohesive_energy_eV_per_atom": 2.47, "band_gap_eV": 0.0, "states_at_fermi_level_per_eV_per_atom": 0.51, "unenhanced_sommerfeld_coefficient_mJ_per_K2_per_mol_of_atoms": 1.2, "density_g_per_cm3": 5.8, "volume_Å3_per_atom": 26.23, "magnetic_order": "none", "dimensions_of_bonding": 3, "is_polar": false, "nearest_neighbours_Å": {"Ag–Zn": 2.62, "Sr–Ag": 3.37}, "neighbours": {"Sr1": "8 Ag (4 at 3.37, 2 at 3.39 and 2 at 3.50 Å) and 4 Zn at 3.45 Å", "Sr2": "8 Ag at 3.37 to 3.45 Å and 4 Zn (1 at 3.38, 1 at 3.39 and 2 at 3.42 Å)", "Ag1": "2 Zn at 2.63 Å, 1 Ag at 2.81 Å and 6 Sr at 3.38 to 3.44 Å", "Ag2": "1 Zn at 2.62 Å, 2 Ag at 2.78 Å and 6 Sr (4 at 3.37, 1 at 3.45 and 1 at 3.50 Å)", "Zn": "3 Ag (1 at 2.62 and 2 at 2.63 Å) and 6 Sr at 3.38 to 3.45 Å"}, "lowest_mixture_of_other_formulas": [{"formula": "SrAg2", "space_group": "Imma", "share_of_atoms": 0.467, "formation_energy_eV_per_atom": -0.287, "structure_is_from": "the Materials Project"}, {"formula": "SrAg", "space_group": "Pnma", "share_of_atoms": 0.267, "formation_energy_eV_per_atom": -0.289, "structure_is_from": "the Materials Project"}, {"formula": "SrZn5", "space_group": "Pnma", "share_of_atoms": 0.267, "formation_energy_eV_per_atom": -0.26, "structure_is_from": "the Materials Project"}], "energy_above_that_mixture_meV_per_atom": 11}, "notes_on_the_results": {"notes": ["DFT reaches this structure both by itself and after a learned potential has taken the relaxation's first steps. No distortion of lower symmetry was looked for, except any that an order of spins or orbitals brings, so the crystal may be unstable against one.", "The crystal's relaxation moved far from the starting structure.", "Another structure of this formula, one from Alexandria in space group C2/m too but with its atoms arranged differently, lies 7 meV per atom above the crystal.", "No lower state came from starting with parallel spins."]}, "run_times": {"relaxation_and_ground_state": ["The learned potential PET-MAD, first guess at the structure, which DFT may not use (9 atoms): 14 s on 4 vCPUs (AMD EPYC).", "r²SCAN single point, 3 runs (9 atoms): from 17 s (50 k-points, spin-polarised) to 19 s (162 k-points, light settings) on 4 vCPUs (AMD EPYC), summing to 54 s.", "r²SCAN single point, 3 runs (9 atoms): from 9 s (162 k-points, spin-polarised, light settings) to 14 s (450 k-points) on 16 vCPUs (AMD EPYC), summing to 32 s.", "r²SCAN relaxation, 4 runs (9 atoms): from 9 s (72 k-points, 4 steps) to 26 s (180 k-points, 10 steps) on 16 vCPUs (AMD EPYC), summing to 70 s.", "r²SCAN single point with band energies (9 atoms, 200 k-points, bands at 282 k-points): 28 s on 16 vCPUs (AMD EPYC).", "Together these used 39 vCPU-minutes."]}}